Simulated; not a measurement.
{"formula": "Ti3AlC2", "space_group": "P6_3/mmc", "property": "sound speeds, the Debye temperature, and rough estimates of the thermal conductivity", "method": {"name": "Christoffel's equation for sound, starting from the crystal as relaxed in vdW-DF3-opt2", "program": "VASP 6.6.1", "run_in": "vdW-DF3-opt2", "by_quantity": ["Debye temperature, longitudinal speed of sound, transverse speed of sound: vdW-DF3-opt2, from the elastic constants"], "in_general": "The elastic constants, from strained cells in the ground state's own method, give the speeds and the Debye temperature. Cahill's model gives the conductivity of a glass, and Slack's formula a rough one for the crystal, with no scattering calculated and the anharmonicity guessed from Poisson's ratio. In our test on 51 measured crystals, with r²SCAN's elastic constants, Slack's was typically off by a factor of 2.6, either way. The ground state's own program gives the stresses. Our own scripts fit the elastic constants to them, and apply the published formulas."}, "structure": {"cell": {"a": 3.064, "c": 18.545}, "sites": [["Ti", "2a", 0, 0, 0], ["Ti", "4f", "1/3", "2/3", 0.1271], ["Al", "2b", 0, 0, 0.25], ["C", "4f", "1/3", "2/3", 0.5693]], "relaxed_in": "vdW-DF3-opt2", "starting_structure": "a calculated one from the Materials Project"}, "values": {"longitudinal_sound_speed_of_a_polycrystal_in_km/s": 8.88, "shear_sound_speed_of_a_polycrystal_in_km/s": 5.53, "Debye_mean_of_the_sound_speeds_in_km/s": 6.08, "highest_sound_speed_in_any_direction_in_km/s": 9.22, "lowest_sound_speed_in_any_direction_in_km/s": 5.35, "acoustic_impedance_of_a_polycrystal_in_MRayl": 38.1, "Debye_temperature_from_the_elastic_constants_in_K": 779, "least_lattice_thermal_conductivity_at_300_K_by_Cahill's_model_in_W/(m_K)": 1.47, "lattice_thermal_conductivity_at_300_K_by_Slack's_formula_in_W/(m_K)": null}, "notes_on_the_results": {"notes": ["Sound, from the elastic constants by VASP's vdW-DF3-opt2: in a polycrystal 8.88 km/s lengthwise and 5.53 in shear, from a bulk modulus of 164 GPa, a shear modulus of 131 GPa and a density of 4.29 g/cm³. Its acoustic impedance is 38.1 MRayl.", "The three waves' speeds in km/s are 9.22, 5.77 and 5.35 along a; 8.38, 5.35 and 5.35 along c. Over all directions they range from 5.35 to 9.22.", "Debye temperature: 779 K, from a mean speed of 6.08 km/s, which is over the single crystal's directions and weights the slowest waves most.", "Cahill's model gives 1.47 W/(m K) at 300 K for the conductivity that its lattice would have as a glass, which is roughly the least that it could have.", "In vdW-DF3-opt2 it is a metal, whose electrons carry and scatter heat, so Slack's estimate is left out."]}, "run_times": {"this_calculation": ["The learned potential PET-OMat, finite-difference Hessian to precondition DFT's relaxation, 4 runs (12 atoms): 10 to 12 s each on 4 vCPUs (AMD EPYC), summing to 44 s.", "VASP, vdW-DF3-opt2 relaxation in a fixed cell for the elastic constants, 4 runs (12 atoms, 1,444 k-points, 3 steps): 12 to 36 min each on 16 vCPUs, summing to 96 min.", "Together these used 26 vCPU-hours."]}}